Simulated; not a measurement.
{"formula": "AlN", "space_group": "P6_3mc", "property": "the electronic and static permittivities, Born charges and optical vibrations at Γ", "method": {"name": "the dielectric response, starting from the crystal as relaxed in r²SCAN0", "program": "our DFT code", "run_in": "r²SCAN0", "as_run": ["Our DFT code calculated the response to a field and the vibrations at Γ by perturbation theory in r²SCAN0, for the relaxed crystal."], "by_quantity": ["birefringence: r²SCAN0, of the electrons alone, at long wavelengths; in size", "refractive index: r²SCAN0, of the electrons alone, at long wavelengths"], "in_general": "Perturbation theory gives the electronic permittivity and, except in most magnets, the Born charges. Where it can't take the ground state's functional, another stands in. Harmonic vibrations give the ions' part. Against measurements, r²SCAN's electronic permittivity was typically 5% off (HSE06's 2%), at worst 31% high or 66% low, and the top frequency 3%. Across 120 crystals, r²SCAN's static permittivity was typically 4% off below 20, and 21% above. Our DFT code gives the electrons' response and force constants. A repeat uses VASP. Our own scripts take slopes where runs give only forces or Berry phases, impose symmetry and sum rules, find the modes, and apply Gonze and Lee's formulas."}, "notes": ["Our DFT code calculated the response to a field and the vibrations at Γ by perturbation theory in r²SCAN0, for the relaxed crystal."], "structure": {"cell": {"a": 3.092, "c": 4.947}, "sites": [["Al", "2b", "1/3", "2/3", 0], ["N", "2b", "1/3", "2/3", 0.3821]], "relaxed_in": "r²SCAN0", "starting_structure": "a measured one from the Crystallography Open Database"}, "values": {"electronic_permittivity": 3.96, "static_permittivity": 7.8, "refractive_index": 1.989, "birefringence": 0.041, "lowest_optical_vibration_at_Γ_in_cm⁻¹": 257, "highest_vibration_at_Γ_without_the_longitudinal_shift_in_cm⁻¹": 766, "highest_vibration_at_Γ_with_the_longitudinal_shift_in_cm⁻¹": 955}, "notes_on_the_results": {"notes": ["Electronic permittivity ε∞, with the ions held: 3.90 in the plane of a and b and 4.07 along c, with a mean of 3.96. Well below the gap and above the vibrations, the mean gives a refractive index of 1.989, and the birefringence is 0.041, with the higher index for a field along c.", "Born charges in e, as means over directions: Al +2.59, N −2.59. For a shift and a field along c they are +2.69 and −2.69.", "Static permittivity, with the ions free and the cell held: 7.39 in the plane of a and b and 8.75 along c, with a mean of 7.84. Of the 3.88 that the ions add to the mean, 2.32 comes from the vibration at 694 cm⁻¹ (kinetic energy 66% N and 34% Al) and 1.56 from that at 634 cm⁻¹ (66% N and 34% Al). The polar vibrations' mean frequency, weighted by what each adds and taken over inverse squares, is 668 cm⁻¹.", "Optical vibrations at Γ, without the longitudinal shift, in cm⁻¹: 257 (×2), 572, 634*, 681 (×2), 694* (×2), 766. Those marked * are infrared-active. The lowest one's kinetic energy is 72% Al and 28% N, and the highest one's 100% N. With the field that a long polar wave brings, the highest frequency in any direction is 955 cm⁻¹, and that vibration's kinetic energy is 66% N and 34% Al."]}, "run_times": {"this_calculation": ["Our DFT code, r²SCAN0 DFPT Γ-point phonons with their ground state (4 atoms, 320 k-points): 58 s on 16 vCPUs (Intel Xeon).", "Our DFT code, r²SCAN0 single point (4 atoms, 75 k-points): 3 s on 16 vCPUs (Intel Xeon).", "Our DFT code, r²SCAN0 DFPT permittivity and Born charges with their ground state, 2 runs (4 atoms): 36 s (75 k-points) and 88 s (320 k-points) on 16 vCPUs (Intel Xeon).", "Together these used 49 vCPU-minutes."]}}